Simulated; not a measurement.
{"formula": "Ti3Sb", "space_group": "I4/mcm", "property": "Bader charges", "method": {"name": "r²SCAN, with Bader's analysis of the density", "program": "our DFT code", "known_error": "In our tests on over 100 crystals, our DFT code's and VASP's mean charges of an element differed by 0.01 e in the median, and by about 0.3 e at most, in perchlorates, where our DFT code's match a calculation with all the electrons."}, "notes": ["Sites are numbered by element in the order of the structure's list, and are given only where an element's atoms differ by 0.05 e or more.", "A Bader charge is not an oxidation state: in a salt it's usually smaller, and in an alloy it also counts how the atoms share the space.", "Our own script averages the atoms' charges, and gives any maximum of the density on a bond between two like atoms of a non-metal or metalloid to those atoms.", "Electrons between the atoms, as in an electride, count as an atom's unless the density has a maximum there.", "The values leave out spin–orbit coupling.", "The remaining notes are on the crystal's structure and ground state.", "A real form can lie above another if it is made at high pressure or temperature. DFT can also misrank two forms, as r²SCAN puts rutile above anatase, and hcp Co above bcc."], "caution": "The crystal's structure or ground state is in some doubt; see the notes after the results.", "values": {"mean_charges_e": {"Ti": 0.56, "Sb": -1.68}, "charges_of_unlike_sites_e": {"Ti1": -0.61, "Ti2": 0.86, "Ti3": 0.78}, "mean_basin_volumes_Å3": {"Ti": 14.6, "Sb": 29.0}}, "structure": {"cell": {"a": 10.545, "c": 5.236}, "sites": [["Ti", "4a", 0, 0, 0.25], ["Ti", "4b", 0, 0.5, 0.25], ["Ti", "16k", 0.0761, 0.2161, 0], ["Sb", "8h", 0.1623, 0.6623, 0]], "relaxed_in": "r²SCAN", "starting_structure": "a calculated one from the Materials Project"}, "ground_state": {"method": "r²SCAN", "program": "our DFT code", "energy_above_hull_meV_per_atom": 78, "magnetic_order": "antiferromagnetic", "kind_of_order_is_decided_in_this_method": false}, "notes_on_the_results": {"notes": ["The remaining notes are on the crystal's structure and ground state.", "The crystal lies 78 meV per atom above another structure of this formula, a measured one (COD 1531827) in space group Pm-3n.", "The magnetic order is undecided, since the lowest states are too close to rank with confidence. Only some starts reach its moments, and DFT often gives such a metal moments that the real one lacks, so this one's may not be real."]}, "run_times": {"this_property": ["Our DFT code, r²SCAN single point with Bader charges (32 atoms, 160 k-points, spin-polarised): 86 s on 16 vCPUs (AMD EPYC)."]}}